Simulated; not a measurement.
{"formula": "MgIn2Se4", "space_group": "Fd-3m", "property": "band gap", "method": {"name": "HSE06, without phonons or spin–orbit coupling, but for the values that name the coupling", "program": "dft", "known_error": "In our tests on 150 semiconductors to which it gave 1 to 4 eV, HSE06 missed the measured gap by 0.3 eV on average, and was up to about 1 eV too narrow in ionic ones."}, "notes": ["The change that spin–orbit coupling makes to the gap is from HSE06 made self-consistent with it.", "In our tests on 16 gaps under 4 eV, HSE06 with the coupling was 0.2 eV narrower than measured on average, and it can be 1 eV narrower in an ionic crystal."], "caution": "The crystal's structure or ground state is in some doubt; see the notes after the results.", "values": {"band_gap_eV": 1.84, "gap_type": "direct", "valence_top_at": "Γ", "conduction_bottom_at": "Γ", "least_direct_gap_eV": 1.84, "band_gap_with_spin_orbit_eV": 1.73, "least_direct_gap_with_spin_orbit_eV": 1.73}, "structure": {"origin_choice": 2, "cell": {"a": 11.287}, "sites": [["Mg", "8a", 0.125, 0.125, 0.125], ["In", "16d", 0.5, 0.5, 0.5], ["Se", "32e", 0.257, 0.257, 0.257]], "relaxed_in": "r²SCAN+rVV10", "starting_structure": "a calculated one from the Alexandria database"}, "ground_state": {"method": "r²SCAN+rVV10", "program": "dft", "energy_above_hull_meV_per_atom": 10, "band_gap_eV": 1.51, "magnetic_order": "none"}, "notes_on_the_results": {"notes": ["The remaining notes are on the crystal's structure and ground state.", "The crystal lies 10 meV per atom above another structure of this formula, one from the Materials Project in space group P-1."]}, "run_times": {"this_property": ["HSE06 single point with band energies (14 atoms, 3×3×3 k-mesh, bands at 4 k-points): 17 s on 16 vCPUs (AMD EPYC).", "r²SCAN+SOC single point with band energies (14 atoms, 16 k-points, with a search for the band edges over many further k-points): 8 s on 16 vCPUs (AMD EPYC).", "HSE06+SOC single point (14 atoms, 3×3×3 k-mesh): 71 s on 32 vCPUs (Intel Xeon).", "r²SCAN single point, 2 runs (14 atoms): 6 s (3×3×3 k-mesh) and 7 s (5×5×5 k-mesh) on 4 vCPUs (AMD EPYC).", "r²SCAN single point with band energies, 2 runs (14 atoms, 3×3×3 k-mesh): 6 s (bands at 9 k-points) and 9 s (bands at 20 k-points) on 4 vCPUs (AMD EPYC).", "Together these used 46 vCPU-minutes."]}}